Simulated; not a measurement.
{"formula": "Y2CdCl8", "space_group": "C2/m", "property": "spin–orbit splittings at the band edges", "method": {"name": "r²SCAN with spin–orbit coupling", "program": "dft", "known_error": "In our tests on 11 semiconductors with no atom heavier than tellurium, r²SCAN's split-off energies were typically 5% under the measured ones (in Carrier and Wei, arXiv:cond-mat/0403409), while its gaps are usually too narrow, and its spin splittings have had only one test against measurement (Sakano et al., arXiv:1205.3005)."}, "notes": ["The bands, and so the gap, were made self-consistent with spin–orbit coupling, with no atom moved.", "The crystal has an inversion, which with time reversal keeps every level twofold, so no band's spins are split.", "Coordinates of k are in the reciprocal axes of the conventional cell.", "The remaining notes are on the crystal's structure and ground state.", "The gap of a halide in r²SCAN+rVV10 is typically 25 to 35% too narrow, by our tests."], "values": {"r²SCAN_gap_without_the_coupling_eV": 4.19, "r²SCAN_gap_with_the_coupling_eV": 4.18, "valence_top_at": "near k = (1, 0.17, −0.42)", "conduction_bottom_at": "Γ", "valence_spin_splitting_meV": 0, "valence_spin_splitting_coefficient_α_eV_Å": 0, "conduction_spin_splitting_meV": 0, "conduction_spin_splitting_coefficient_α_eV_Å": 0}, "structure": {"cell": {"a": 20.067, "b": 3.798, "c": 7.14, "beta": 93.46}, "sites": [["Y", "4i", 0.341, 0, 0.6725], ["Cd", "2a", 0, 0, 0], ["Cl", "4i", 0.1102, 0, 0.5348], ["Cl", "4i", 0.134, 0, 0.0419], ["Cl", "4i", 0.2601, 0, 0.3145], ["Cl", "4i", 0.4851, 0, 0.7539]], "relaxed_in": "r²SCAN+rVV10", "starting_structure": "a calculated one from the Alexandria database"}, "ground_state": {"method": "r²SCAN+rVV10", "program": "dft", "energy_above_hull_meV_per_atom": 22, "magnetic_order": "none"}, "notes_on_the_results": {"notes": ["Without the coupling, neither edge is a threefold level that lies clear of the other bands, so no split-off energy is given."]}, "run_times": {"this_property": ["r²SCAN single point, 2 runs (11 atoms): 7 s (36 k-points) and 20 s (144 k-points) on 4 vCPUs (Intel Xeon).", "r²SCAN single point with band energies (11 atoms, 36 k-points, bands at 99 k-points): 8 s on 16 vCPUs (Intel Xeon).", "r²SCAN single point with band energies, 2 runs (11 atoms, 36 k-points): 10 s (bands at 20 k-points) and 16 s (bands at 30 k-points) on 4 vCPUs (Intel Xeon).", "r²SCAN+SOC single point with band energies (11 atoms, 36 k-points, with a search for the band edges over many further k-points): 15 s on 16 vCPUs (Intel Xeon).", "Together these used 9.7 vCPU-minutes."]}}